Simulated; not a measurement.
{"material": "amorphous SiO₂/largely crystalline HfO₂ with an oxide layer of 50% Ce and 50% Nb", "family": "dipole layers between amorphous silica and largely crystalline hafnia", "design": {"dopant": "Nb", "codopant": "Ce", "share": 50}, "added_cations_1e14_per_cm2": {"Ce": 3.63, "Nb": 3.63}, "method": "Learned potentials made this structure. NEP89 quenched the two films, and PET-MAD relaxed them, and then, with every mass set to 25 u, melted the middle of the stack at 5000 K, held it at 3200 K for 4.5 ps, cooled it to 1400 K in 9 ps and then to 100 K, and relaxed it. r²SCAN at 500 eV (PAW, Γ point, dipole correction) then relaxed it for up to 12 steps, towards 0.12 eV/Å. Atoms tagged 0 stayed where the potentials put them, and those tagged 2 moved as one body. The undoped stacks' and crystalline oxides' values were calculated beforehand in the DFT code, with the same PAW files. A threshold shift is the vacuum step of a blank, which is the same stack with a layer of HfO₂, less this stack's.", "check_against_measurements": "This method missed its check: for six elements, differences between mean shifts were 0.32 V off, where 0.25 was allowed and predicting no change gives 0.44. That supports a large change's direction, and not its size. The other quantities are unchecked. No measured shift was compared for Ce. No measured shift was compared for Nb.", "limits": "There is no silicon channel, gate metal or fixed charge, and the layer was put at the interface by hand. The potentials have no explicit long-range electrostatics. PET-MAD's energies favour large dipoles more than r²SCAN's do, so it probably exaggerates differences between layers. The slab's free faces can set its gap. The melt's height is fixed by an assumed volume for each oxide, which the added thickness mostly repeats.", "note": "This is one small glass. Its step scatters from glass to glass by 0.6 to 1.2 V, depending on the layer, so only the mean of many is a prediction. A state's shares are as the DFT code divides it among the atoms, and another division would give other shares.", "zero_of_the_shifts": "The blank only adds HfO₂ to HfO₂, which should shift nothing, yet its vacuum step lies 0.26 ± 0.05 V from that of the stack with no layer, for an unknown cause. So the zero of these shifts is unsure by about that much, and those from the blank were mostly more negative than the measured ones.", "threshold_shift_of_all_cells_V": {"mean": -0.477, "standard_error": 0.052, "cells": 123, "mean_from_the_stack_with_no_layer": -0.204}, "left_out_of_the_mean_because": "the gap was under 0.2 eV", "r2SCAN": {"vacuum_step_hafnia_less_silica_eV": -2.147, "slab_gap_eV": 0.034, "highest_filled_state_shares": {"O": 0.94, "Si": 0.05, "Hf": 0.0, "Ce": 0.0, "Nb": 0.0}, "lowest_empty_state_shares": {"O": 0.03, "Si": 0.0, "Hf": 0.0, "Ce": 0.97, "Nb": 0.0}, "threshold_shift_V": 1.6, "largest_force_left_eV_per_angstrom": 0.109, "dopants": {"Ce": {"effective_coordination_number": 4.13, "oxygen_bond_angstrom": 2.163, "share_of_its_oxygens_on_Si": 0.44, "share_of_its_oxygens_on_Hf": 0.5}, "Nb": {"effective_coordination_number": 4.58, "oxygen_bond_angstrom": 1.911, "share_of_its_oxygens_on_Si": 0.28, "share_of_its_oxygens_on_Hf": 0.61}}, "Si_O_Si_bridges": 40, "oxygens_on_one_Si": 16, "O_O_bonds": 0}, "structure_from_the_learned_potentials": {"cell_angstrom": [10.5, 10.5, 30.0], "elements": "O O Si Si O O O O O Si O O O Si Si Si O O Si O Si O O Si O Si O Si O O O O O O O Si Si O Si O Si Si Si O O O Si Si O Si O O O O Si O O Si O O O O O O Si O O O O O Si O Hf O O O O Hf Hf Hf O O O O O Hf O Hf O Hf O O O O Hf Hf O O Hf O O O Hf Hf Hf O O O O Hf O O Hf O O Hf Hf O O O O O O O O Hf O Hf O O O O Hf O O O Hf Hf O Hf O O Hf O O Ce O O Ce O Nb O Nb Ce O O Ce O O O O Nb O Nb O O O O O O", "tags": "01011100010100111110101100111011011000000010000101000001101110110101001122121222111121212111222212121112122211222112112212211112111212212221121211111111111111111111111111", "positions_angstrom": [[4.548, 9.423, 6.41], [9.838, 3.455, 9.492], [1.286, 8.733, 9.019], [0.327, 2.247, 9.952], [1.507, 3.124, 16.903], [4.436, 2.932, 10.894], [8.358, 1.677, 8.58], [8.595, 7.397, 7.874], [8.01, 4.345, 7.686], [3.743, 6.263, 10.275], [7.079, 8.586, 5.921], [10.073, 1.031, 10.751], [4.397, 6.359, 8.797], [4.321, 5.8, 7.301], [1.836, 2.062, 15.696], [8.528, 2.314, 14.929], [5.897, 0.232, 16.712], [1.026, 0.637, 15.93], [0.113, 4.023, 14.037], [0.946, 1.65, 8.562], [9.321, 7.421, 9.364], [2.76, 8.645, 8.332], [5.959, 1.259, 9.814], [4.581, 4.12, 11.935], [8.089, 6.135, 5.694], [7.242, 4.876, 6.341], [3.506, 1.953, 15.781], [4.38, 1.673, 9.886], [8.813, 10.214, 17.551], [6.336, 0.711, 5.438], [3.482, 7.746, 10.834], [2.332, 5.399, 10.471], [6.229, 2.314, 7.478], [3.589, 0.478, 10.613], [4.873, 5.474, 11.126], [0.662, 1.818, 6.952], [0.393, 9.435, 6.345], [3.767, 2.085, 8.412], [6.037, 2.273, 5.88], [2.039, 2.406, 6.376], [8.977, 3.139, 8.149], [6.831, 1.205, 8.478], [10.074, 9.912, 10.842], [0.237, 0.528, 6.046], [6.647, 10.227, 7.857], [4.456, 2.57, 5.739], [3.451, 2.866, 6.995], [5.612, 8.026, 14.077], [1.895, 8.942, 5.903], [1.81, 4.372, 11.618], [9.952, 2.892, 6.867], [6.951, 3.549, 5.369], [3.434, 4.455, 7.277], [9.718, 8.455, 5.751], [8.378, 7.651, 6.286], [3.095, 4.26, 12.646], [1.396, 2.949, 10.953], [3.227, 8.516, 6.758], [9.113, 9.021, 9.937], [0.649, 4.805, 12.715], [9.799, 9.509, 12.408], [3.613, 6.975, 6.43], [9.155, 0.877, 14.467], [5.637, 3.96, 13.147], [6.135, 9.835, 6.36], [8.756, 6.381, 10.384], [0.512, 7.299, 9.196], [5.13, 6.492, 13.653], [0.296, 9.447, 7.958], [5.799, 5.492, 6.735], [5.601, 5.058, 14.362], [1.161, 9.507, 10.464], [1.485, 0.146, 23.102], [5.32, 8.9, 22.622], [8.508, 5.28, 17.507], [0.116, 0.15, 24.574], [8.514, 5.565, 20.059], [9.322, 1.895, 24.202], [1.484, 7.146, 23.1], [9.322, 8.894, 24.204], [7.201, 8.007, 14.387], [9.607, 3.283, 19.175], [0.733, 5.434, 18.584], [8.778, 8.476, 19.808], [5.365, 7.149, 24.581], [7.4, 7.095, 19.18], [8.177, 0.145, 24.63], [2.241, 7.078, 18.739], [2.597, 1.896, 22.818], [10.429, 5.3, 20.449], [6.669, 3.608, 20.906], [0.713, 0.213, 18.68], [0.117, 7.149, 24.575], [8.176, 3.646, 24.629], [4.069, 8.894, 24.206], [6.733, 7.146, 23.107], [4.371, 4.781, 15.386], [0.069, 5.402, 22.617], [5.134, 8.858, 17.274], [7.845, 1.896, 22.818], [0.021, 5.072, 15.322], [1.379, 0.25, 21.036], [7.505, 3.868, 19.02], [1.484, 3.646, 23.101], [5.438, 1.835, 20.471], [8.176, 7.145, 24.631], [5.365, 0.148, 24.579], [7.845, 5.397, 22.817], [2.36, 7.827, 13.574], [4.831, 5.417, 20.58], [7.847, 8.895, 22.818], [5.365, 3.648, 24.581], [4.069, 5.395, 24.207], [1.191, 2.816, 14.397], [3.662, 6.998, 21.057], [4.069, 1.895, 24.208], [7.796, 10.417, 19.439], [6.272, 7.171, 20.909], [0.07, 8.9, 22.618], [5.319, 5.401, 22.623], [0.824, 7.101, 20.732], [0.116, 3.647, 24.573], [2.924, 3.647, 24.629], [3.363, 9.974, 17.591], [4.193, 3.481, 20.412], [0.282, 1.901, 20.401], [9.4, 0.371, 20.517], [6.734, 0.145, 23.107], [6.604, 0.191, 21.06], [3.299, 5.378, 19.102], [6.236, 9.084, 19.109], [2.924, 0.146, 24.629], [0.222, 9.096, 20.356], [0.069, 1.901, 22.616], [2.598, 8.896, 22.814], [7.036, 7.635, 17.209], [9.321, 5.396, 24.203], [6.733, 3.646, 23.107], [5.318, 1.901, 22.623], [10.216, 4.188, 17.269], [2.316, 8.909, 19.75], [2.924, 7.146, 24.628], [4.679, 8.61, 20.602], [2.597, 5.396, 22.816], [9.088, 2.738, 16.383], [3.229, 9.427, 12.03], [10.291, 8.814, 15.388], [6.888, 2.169, 14.949], [8.328, 6.769, 15.695], [7.061, 5.245, 15.006], [0.023, 10.149, 14.004], [4.07, 0.118, 20.61], [5.465, 1.908, 16.188], [2.805, 6.4, 14.832], [5.107, 9.146, 13.061], [1.637, 0.101, 13.362], [3.429, 3.513, 18.24], [0.992, 3.701, 21.043], [2.333, 6.922, 16.761], [6.124, 5.395, 18.991], [4.275, 7.7, 18.643], [0.01, 9.775, 17.153], [9.137, 3.371, 13.831], [2.788, 0.306, 19.161], [4.377, 1.569, 18.63], [4.726, 8.127, 15.474], [2.024, 2.113, 19.308], [5.902, 3.228, 17.363], [7.102, 1.818, 19.138], [0.371, 8.246, 18.167]]}, "structure_after_r2SCAN": {"cell_angstrom": [10.5, 10.5, 30.0], "elements": "O O Si Si O O O O O Si O O O Si Si Si O O Si O Si O O Si O Si O Si O O O O O O O Si Si O Si O Si Si Si O O O Si Si O Si O O O O Si O O Si O O O O O O Si O O O O O Si O Hf O O O O Hf Hf Hf O O O O O Hf O Hf O Hf O O O O Hf Hf O O Hf O O O Hf Hf Hf O O O O Hf O O Hf O O Hf Hf O O O O O O O O Hf O Hf O O O O Hf O O O Hf Hf O Hf O O Hf O O Ce O O Ce O Nb O Nb Ce O O Ce O O O O Nb O Nb O O O O O O", "tags": "01011100010100111110101100111011011000000010000101000001101110110101001122121222111121212111222212121112122211222112112212211112111212212221121211111111111111111111111111", "positions_angstrom": [[4.548, 9.423, 6.41], [9.837, 3.463, 9.488], [1.286, 8.733, 9.019], [0.347, 2.276, 9.943], [1.836, 3.414, 16.862], [4.642, 3.104, 10.804], [8.358, 1.677, 8.58], [8.595, 7.397, 7.874], [8.01, 4.345, 7.686], [3.785, 6.341, 10.281], [7.079, 8.586, 5.921], [10.116, 1.06, 10.765], [4.397, 6.359, 8.797], [4.321, 5.8, 7.301], [2.164, 2.321, 15.678], [8.792, 2.534, 15.044], [6.299, 0.47, 16.826], [1.38, 0.894, 15.925], [0.354, 4.216, 14.05], [0.946, 1.65, 8.562], [9.324, 7.431, 9.362], [2.76, 8.645, 8.332], [5.956, 1.241, 9.812], [4.676, 4.228, 11.931], [8.089, 6.135, 5.694], [7.242, 4.876, 6.341], [3.827, 2.209, 15.767], [4.424, 1.788, 9.886], [9.185, 10.53, 17.547], [6.336, 0.711, 5.438], [3.476, 7.818, 10.82], [2.401, 5.444, 10.443], [6.229, 2.314, 7.478], [3.557, 0.7, 10.683], [4.92, 5.634, 11.196], [0.662, 1.818, 6.952], [0.393, 9.435, 6.345], [3.767, 2.085, 8.412], [6.037, 2.273, 5.88], [2.039, 2.406, 6.376], [8.977, 3.139, 8.149], [6.831, 1.205, 8.478], [10.129, 9.941, 10.866], [0.237, 0.528, 6.046], [6.647, 10.227, 7.857], [4.456, 2.57, 5.739], [3.451, 2.866, 6.995], [5.747, 8.227, 14.023], [1.895, 8.942, 5.903], [1.89, 4.407, 11.572], [9.952, 2.892, 6.867], [6.951, 3.549, 5.369], [3.434, 4.455, 7.277], [9.718, 8.455, 5.751], [8.378, 7.651, 6.286], [3.172, 4.239, 12.583], [1.433, 3.0, 10.914], [3.227, 8.516, 6.758], [9.158, 9.017, 10.002], [0.767, 4.929, 12.656], [9.934, 9.6, 12.465], [3.613, 6.975, 6.43], [9.423, 1.111, 14.53], [5.662, 4.124, 13.215], [6.135, 9.835, 6.36], [8.741, 6.381, 10.364], [0.512, 7.299, 9.196], [5.19, 6.692, 13.689], [0.296, 9.447, 7.958], [5.799, 5.492, 6.735], [5.64, 5.252, 14.4], [1.2, 9.526, 10.457], [1.85, 0.503, 23.073], [5.685, 9.257, 22.593], [8.846, 5.553, 17.422], [0.482, 0.507, 24.545], [8.891, 5.925, 19.995], [9.687, 2.253, 24.173], [1.85, 7.503, 23.071], [9.687, 9.251, 24.175], [7.342, 8.174, 14.298], [9.958, 3.631, 19.17], [1.119, 5.714, 18.557], [9.135, 8.833, 19.812], [5.73, 7.506, 24.552], [7.754, 7.458, 19.178], [8.542, 0.503, 24.601], [2.591, 7.441, 18.772], [2.962, 2.253, 22.789], [10.792, 5.633, 20.418], [7.021, 3.978, 20.87], [1.088, 0.529, 18.668], [0.483, 7.506, 24.546], [8.542, 4.004, 24.6], [4.434, 9.252, 24.176], [7.099, 7.503, 23.078], [4.42, 5.047, 15.462], [0.435, 5.759, 22.588], [5.506, 9.112, 17.235], [8.21, 2.253, 22.789], [0.37, 5.314, 15.295], [1.747, 0.618, 21.015], [7.837, 4.219, 18.943], [1.85, 4.003, 23.072], [5.801, 2.196, 20.423], [8.541, 7.502, 24.602], [5.73, 0.505, 24.55], [8.211, 5.754, 22.788], [2.392, 8.136, 13.604], [5.216, 5.767, 20.562], [8.213, 9.252, 22.789], [5.731, 4.005, 24.552], [4.434, 5.753, 24.178], [1.449, 3.032, 14.392], [4.055, 7.361, 21.078], [4.435, 2.252, 24.178], [8.15, 10.755, 19.406], [6.646, 7.512, 20.902], [0.436, 9.258, 22.589], [5.684, 5.758, 22.594], [1.201, 7.433, 20.691], [0.482, 4.004, 24.544], [3.29, 4.004, 24.6], [3.712, 10.286, 17.56], [4.558, 3.824, 20.351], [0.656, 2.246, 20.37], [9.763, 0.729, 20.458], [7.099, 0.502, 23.078], [6.962, 0.545, 21.029], [3.654, 5.755, 19.147], [6.603, 9.392, 19.107], [3.29, 0.503, 24.6], [0.578, 9.459, 20.325], [0.435, 2.258, 22.587], [2.963, 9.254, 22.785], [7.328, 7.916, 17.18], [9.686, 5.753, 24.174], [7.098, 4.004, 23.078], [5.684, 2.258, 22.594], [10.57, 4.47, 17.269], [2.704, 9.274, 19.767], [3.289, 7.503, 24.599], [5.034, 8.978, 20.583], [2.962, 5.754, 22.787], [9.414, 2.977, 16.471], [3.294, 9.555, 11.984], [10.597, 9.058, 15.416], [7.159, 2.394, 15.113], [8.468, 6.92, 15.589], [7.1, 5.435, 15.048], [0.224, 10.35, 13.98], [4.443, 0.507, 20.538], [5.741, 2.146, 16.378], [2.908, 6.702, 14.856], [5.214, 9.285, 12.959], [1.776, 0.365, 13.272], [3.714, 3.936, 18.202], [1.371, 4.044, 21.014], [2.64, 7.264, 16.798], [6.484, 5.766, 18.962], [4.62, 8.042, 18.647], [0.368, 10.065, 17.132], [9.348, 3.617, 13.946], [3.147, 0.645, 19.093], [4.739, 1.945, 18.497], [4.949, 8.443, 15.452], [2.388, 2.461, 19.248], [6.226, 3.613, 17.384], [7.452, 2.161, 19.109], [0.734, 8.573, 18.213]]}, "run_times": ["melt and quench of 2 cells with the learned potential PET-MAD, 64 runs (170 atoms): 2,594 to 6,460 s each on 4 vCPUs (AMD EPYC, Intel Xeon).", "r²SCAN relaxation, 128 runs (170 atoms): 470 to 13,228 s each on 16 vCPUs (AMD EPYC, Intel Xeon).", "HSE06 single point, 4 runs (170 atoms): 803 to 1,091 s each on 16 vCPUs (AMD EPYC)."]}